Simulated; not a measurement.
{"formula": "LuTa3O9", "space_group": "Pnma", "property": "orbital make-up of the electronic states", "method": {"name": "r²SCAN, with Löwdin's projections of the states", "program": "our DFT code", "known_error": "In our tests on 61 crystals, our DFT code and VASP agreed within 0.05 eV on a centre and 1 point on a share nine times in ten, but another choice of orbitals often changes a share by 10 to 60% of itself, and typically moves a centre by 0.1 eV, or by 0.3 for an early metal's d and 0.7 for a metal's p."}, "notes": ["Our DFT code projects the states on free atoms' orbitals, made orthogonal by Löwdin's method, and our own script averages over energy, so counts and shares are approximate.", "A shell's centre is the mean energy of the middle 80% of its filled states, over all its element's atoms, and its marks are the means around their 10% and 90% points. Its count includes its share of the bonds, so a formally empty shell has one too.", "What a shell has below the lowest energy that is counted, as in the 2s bands of N, O and F, is left out, so its count can be short.", "Energies are from the valence-band top, and states are counted down to −12 eV. A shell may have gaps between its marks, so its centre is a mean and needn't be a level. Weight in a distant band can pull a mark far out, and the centre too.", "The shares of the highest filled and the lowest empty state are means over any states that are degenerate with them. Those within 0.3 eV can differ, since a flatter band nearby can outweigh that state.", "The rest of the states lies in shells that aren't named, such as most elements' outer s, or in no orbital, as between the atoms. Most metals' empty p shells aren't projected on, so their neighbours' counts and shares take in part of that weight.", "The d shell of Lu is wide enough to take in part of the neighbours' states, so its weight in the filled states can be too high.", "r²SCAN puts Lu's filled 4f levels too high, so their centre is too shallow.", "These states are calculated without spin–orbit coupling, which would split Lu 4f and Ta 5d.", "The remaining notes are on the crystal's structure and ground state.", "In a wide-gap oxide of Ti, V, Nb, Ta, Mo or W, the gap in r²SCAN is typically 0 to 15% below the measured edge of absorption, by our tests."], "caution": "The crystal's structure or ground state is in some doubt; see the notes after the results.", "structure": {"cell": {"a": 6.365, "b": 7.535, "c": 12.423}, "sites": [["Lu", "4c", 0.0594, 0.25, 0.4651], ["Ta", "4a", 0, 0, 0], ["Ta", "8d", 0.1948, 0.0027, 0.7116], ["O", "4c", 0.1469, 0.25, 0.663], ["O", "4c", 0.3023, 0.25, 0.1903], ["O", "4c", 0.4226, 0.25, 0.4702], ["O", "8d", 0.0075, 0.0505, 0.8423], ["O", "8d", 0.1136, 0.0426, 0.3315], ["O", "8d", 0.2016, 0.534, 0.5344]], "relaxed_in": "r²SCAN", "starting_structure": "a calculated one from the Materials Project"}, "values": {"filled_shells": {"Lu 5d": {"electrons_per_atom": 1.1, "centre_eV": -3.33, "lower_mark_eV": -5.5, "upper_mark_eV": -1.3}, "Lu 4f": {"electrons_per_atom": 14.0, "centre_eV": -2.4, "lower_mark_eV": -2.7, "upper_mark_eV": -2.0}, "Ta 5d": {"electrons_per_atom": 2.3, "centre_eV": -4.36, "lower_mark_eV": -5.9, "upper_mark_eV": -2.0}, "O 2p": {"electrons_per_atom": 4.9, "centre_eV": -2.89, "lower_mark_eV": -5.4, "upper_mark_eV": -0.9}}, "shares_within_0.3_eV_of_the_valence_band_top_percent": {"O 2p": 95, "Ta 5d": 2, "Lu 4f": 1, "the rest": 2}, "shares_within_0.3_eV_of_the_conduction_band_bottom_percent": {"Ta 5d": 89, "O 2p": 8, "Lu 5d": 1, "the rest": 2}, "shares_of_the_highest_filled_state_percent": {"O 2p": 97, "Ta 5d": 1, "the rest": 1}, "shares_of_the_lowest_empty_state_percent": {"Ta 5d": 93, "O 2p": 6, "the rest": 1}}, "ground_state": {"method": "r²SCAN", "program": "our DFT code", "energy_above_hull_meV_per_atom": 21, "magnetic_order": "none"}, "notes_on_the_results": {"notes": ["The remaining notes are on the crystal's structure and ground state.", "Another structure of this formula, one from the Materials Project in space group P2_1/m, lies 16 meV per atom below the crystal."]}, "run_times": {"this_property": ["Our DFT code, r²SCAN single point with density of states (52 atoms, 48 k-points, 360-point k-mesh for the density of states): 2.3 min on 16 vCPUs (AMD EPYC)."]}}